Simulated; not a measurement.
{"formula": "LaYMg2", "space_group": "P4/mmm", "property": "Bader charges", "method": {"name": "r²SCAN, with Bader's analysis of the density", "program": "our DFT code", "known_error": "In our tests on over 100 crystals, our DFT code's and VASP's mean charges of an element differed by 0.01 e in the median, and by about 0.3 e at most, in perchlorates, where our DFT code's match a calculation with all the electrons."}, "notes": ["A Bader charge is not an oxidation state: in a salt it's usually smaller, and in an alloy it also counts how the atoms share the space.", "Our own script averages the atoms' charges, and gives any maximum of the density on a bond between two like atoms of a non-metal or metalloid to those atoms.", "Electrons between the atoms, as in an electride, count as an atom's unless the density has a maximum there."], "caution": "The crystal's structure or ground state is in some doubt; see the notes after the results.", "values": {"mean_charges_e": {"La": 0.51, "Y": 1.0, "Mg": -0.75}, "mean_basin_volumes_Å3": {"La": 32.6, "Y": 24.8, "Mg": 30.2}}, "structure": {"cell": {"a": 5.507, "c": 3.882}, "sites": [["La", "1a", 0, 0, 0], ["Y", "1c", 0.5, 0.5, 0], ["Mg", "2e", 0, 0.5, 0.5]], "relaxed_in": "r²SCAN", "starting_structure": "a calculated one from the Alexandria database"}, "ground_state": {"method": "r²SCAN", "program": "our DFT code", "energy_above_hull_meV_per_atom": 14, "magnetic_order": "antiferromagnetic"}, "notes_on_the_results": {"notes": ["The remaining notes are on the crystal's structure and ground state.", "Another structure of this formula, one from the Materials Project in space group Fm-3m, lies 12 meV per atom below the crystal.", "Only some starts reach its moments, and DFT often gives such a metal moments that the real one lacks, so this one's may not be real."]}, "run_times": {"this_property": ["Our DFT code, r²SCAN single point with Bader charges (8 atoms, 900 k-points, spin-polarised): 52 s on 16 vCPUs (Intel Xeon)."]}}